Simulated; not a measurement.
{"formula": "Mg3PN", "space_group": "Pnma", "property": "elastic stiffness", "method": {"name": "r²SCAN, from the stresses under strains of about 1% with the atoms relaxed, at 0 K", "program": "our DFT code", "known_error": "In our tests of r²SCAN on semiconductors and insulators without moments, the bulk modulus was typically 6% from the measured one (167 crystals), and the shear modulus 4%, mostly too high (57)."}, "notes": ["The constants are the independent ones, in Voigt's notation, with x along a and y in the plane of a and b.", "The first three moduli are a polycrystal's, as Hill's means of Reuss's and Voigt's bounds, and they give the sound speeds and the Debye temperature. The hydrostatic bulk modulus is a single crystal's, in the limit of zero pressure. The minimum conductivity is Cahill's estimate of what vibrations alone would carry in the same solid fully disordered, at high temperature, and isn't the crystal's.", "An elastically stable crystal can still have unstable vibrations.", "The remaining notes are on the crystal's structure and ground state.", "The gap in r²SCAN is typically 20 to 30% too narrow, by our tests."], "values": {"bulk_modulus_GPa": 96.0, "shear_modulus_GPa": 75.7, "young_modulus_GPa": 180, "poisson_ratio": 0.19, "elastically_stable": true, "elastic_constants_GPa": {"C11": 186, "C12": 51.6, "C13": 35.4, "C22": 186, "C23": 58.1, "C33": 202, "C44": 88.3, "C55": 63.9, "C66": 87.1}, "density_g_per_cm3": 2.72, "hydrostatic_bulk_modulus_GPa": 95.8, "bulk_modulus_bounds_GPa": [95.8, 96.1], "shear_modulus_bounds_GPa": [74.9, 76.5], "universal_anisotropy_index": 0.11, "bulk_over_shear_modulus": 1.27, "young_moduli_along_x_y_z_GPa": [170, 160, 182], "linear_compressibilities_along_x_y_z_per_TPa": [3.84, 3.27, 3.33], "longitudinal_sound_speed_km_per_s": 8.51, "transverse_sound_speed_km_per_s": 5.28, "mean_sound_speed_km_per_s": 5.82, "debye_temperature_K": 712, "minimum_lattice_thermal_conductivity_W_per_m_K": 1.8}, "structure": {"cell": {"a": 5.885, "b": 8.312, "c": 5.894}, "sites": [["Mg", "4c", 0.0122, 0.25, 0.0571], ["Mg", "8d", 0.2182, 0.0297, 0.7183], ["P", "4c", 0.4798, 0.25, 0.9976], ["N", "4a", 0, 0, 0]], "relaxed_in": "r²SCAN", "starting_structure": "a calculated one from the Alexandria database"}, "ground_state": {"method": "r²SCAN", "program": "our DFT code", "energy_above_hull_meV_per_atom": 0, "magnetic_order": "none"}, "notes_on_the_results": {"notes": ["The remaining notes are on the crystal's structure and ground state.", "Only estimates put some other structures of this formula higher, so one may still be lower. They rest on stored DFT results in ABINIT's r²SCAN and VASP's r²SCAN+rVV10, shifted by a fit to the scale of our DFT code's r²SCAN. Only the shift depends on structures that a learned potential relaxed."]}, "run_times": {"this_property": ["Our DFT code, r²SCAN relaxation in a fixed cell for the elastic constants, 7 runs (20 atoms, 72 k-points): from 10 s (1 step) to 19 s (4 steps) on 16 vCPUs, summing to 1.9 min."]}}